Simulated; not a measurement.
{"series": "H on the dangling bonds in a stack of nitrided SiO₂ on strained Si₀.₇₅Ge₀.₂₅(110)", "what_changes": "the site", "about": "These values are gathered from the members' own records, and the series may have further members that aren't given here. A pair of members is compared in the methods that have both. The methods disagree on it if two put it in opposite orders, each by more than any stated margin, and it's otherwise too close to tell if one is within that margin. Signs are counted likewise. A percentage is null where the mean size is within the margin. Agreement between methods doesn't show that they're right.", "quantities": [{"quantity": "the binding energy against the free atoms or radicals, in eV, with the Fermi level at mid-gap in Si₀.₇₅Ge₀.₂₅", "methods_and_checks": ["Plane-wave PAW DFT, with waves that fade out about a cutoff of 510 eV and end at 561, the one k-point (¼, ¼, ¼) and 0.01 eV of Gaussian smearing. The meta-GGA r²SCAN and the screened hybrid HSE06 each relaxed all the atoms, at a fixed lattice. The learned potential PET-MAD proposed the forms. Each defect is in its lowest held charge, and a group such as OH is whole unless a note says otherwise. A layer's band edges are calculated apart, in the same functional on a k-mesh, and lined up by the potential at its inner atoms. They are the bulk material's, and lack a thin layer's confinement, though a monolayer's are those of the lone sheet. A crystal's have r²SCAN's shift from spin–orbit coupling, which nothing else has, and a glass's lie in the tails of its bands. Against 10 measured activation energies of H₂'s reaction with dangling bonds and of the H's loss, with zero-point terms, HSE06 was 0.35 eV off on average (16% of their size). That missed our marks, but beat predicting no change between like cases. The others' mean misses were: HISS 0.36 eV (17%), r²SCAN 0.39 eV (18%). At the Si and Ge of a channel, its barriers counted from H₂ in the gas were on average 0.33 eV too low (21%), and its energies to free an H atom 0.48 eV too high (18%). Some of the measured barriers count from H₂ dissolved in the oxide, which could move that first error by 0.1 eV (6%) either way. Those are all in Si, SiGe, SiC or SiO₂, and no other material's, passivant's or step's energy was checked. r²SCAN's anharmonic X–H stretches were on average 2.6% from 12 measured ones, some of them on free surfaces. That failed our check, as it did no better between like cases than predicting no change. Against 10 measured levels of dangling bonds at Si and SiC under SiO₂, HSE06 was 0.58 eV off on average (28% of the gap). That failed our check, as it did no better between like cases than predicting no change. On Si its +1/0 levels were on average 0.31 eV too low (28%), and its 0/−1 levels 0.13 eV too high (12%). On SiC those of a C adatom over a second-layer C, which may not be the measured centre, were 2.01 eV too high (62%). Against 46 measured levels of main-group defects in bulk crystals, placed in the middle of such stacks' channels, HSE06 gave a value for 43, and was 0.13 eV off on average (7% of the gap). That missed our marks, but beat predicting no change between like cases. Against 24 measured levels of transition metals placed likewise, HSE06 was 0.18 eV off on average (13% of the gap). That passed our check. Against 9 measured levels in insulators, which are less surely assigned, HSE06 gave a value for 7, and was 0.54 eV off on average (8% of the insulator's calculated gap), mostly too low. That missed our marks, but beat predicting no change between like cases. Against 36 measured valence offsets at insulators, HSE06 was 0.73 eV off on average (36% of their size), mostly too low. That missed our marks, but beat predicting no change between like cases. HSE06's isotropic hyperfine couplings were a median of 22% from 9 measured ones. That missed our marks, but beat predicting no change between like cases."], "members": [{"member": "a dangling bond on N, backed by two Si, at H131, 0.2 Å into the Si₀.₇₅Ge₀.₂₅ from interface 2, strained Si₀.₇₅Ge₀.₂₅(110) under nitrided SiO₂", "note": "Bare: In HSE06's charge +1 and 0 every held start rebonded, so that the defect left the site at which it was made, or spread into the glass. A level to a charge that stayed includes that rearrangement, which needn't be undone when the carrier returns.", "HSE06": 3.44, "HISS": 3.51, "r²SCAN": 3.37}, {"member": "a dangling bond on Si, backed by three O, at H133, 6.1 Å into the amorphous SiO₂ from interface 1, strained Si₀.₇₅Ge₀.₂₅(110) under nitrided SiO₂", "note": "Bare: In r²SCAN the search found a lower electronic state for charge −1, whose energy is given without a relaxation of its own. Bare: In charge +1 the atoms ended in different forms in HSE06 and r²SCAN, so part of their difference is one of structure.", "HSE06": 4.21, "HISS": 4.29, "r²SCAN": 4.22}, {"member": "a dangling bond on Si, backed by two Si and one Ge, at H121, 0.7 Å into the Si₀.₇₅Ge₀.₂₅ from interface 1, strained Si₀.₇₅Ge₀.₂₅(110) under nitrided SiO₂", "HSE06": 3.43, "HISS": 3.49, "r²SCAN": 3.44}, {"member": "a dangling bond on Si, backed by two Si and one Ge, at H122, 1.0 Å into the Si₀.₇₅Ge₀.₂₅ from interface 2, strained Si₀.₇₅Ge₀.₂₅(110) under nitrided SiO₂", "HSE06": 3.43, "HISS": 3.49, "r²SCAN": 3.43}], "agreement": {"margin": 0.05, "all methods": {"on_each_member's_sign": {"agree": 4, "disagree": 0}, "on_each_pair's_order": {"agree": 3, "disagree": 0, "too_close_to_tell": 3}}, "HISS against HSE06": {"on_each_member's_sign": {"agree": 4, "disagree": 0}, "on_each_pair's_order": {"agree": 3, "disagree": 0, "too_close_to_tell": 3}, "mean_difference": 0.0675, "mean_absolute_difference_as_percent_of_the_mean_size": 1.9, "mean_absolute_difference_in_changes_between_members_as_percent_of_their_mean_size": 3.0}, "r²SCAN against HSE06": {"on_each_member's_sign": {"agree": 4, "disagree": 0}, "on_each_pair's_order": {"agree": 3, "disagree": 0, "too_close_to_tell": 3}, "mean_difference": -0.0125, "mean_absolute_difference_as_percent_of_the_mean_size": 0.6, "mean_absolute_difference_in_changes_between_members_as_percent_of_their_mean_size": 10.6}}}, {"quantity": "the energy that passivation takes up, in eV, with atoms exchanged with their elements and the Fermi level at mid-gap in Si₀.₇₅Ge₀.₂₅", "methods_and_checks": ["Plane-wave PAW DFT, with waves that fade out about a cutoff of 510 eV and end at 561, the one k-point (¼, ¼, ¼) and 0.01 eV of Gaussian smearing. The meta-GGA r²SCAN and the screened hybrid HSE06 each relaxed all the atoms, at a fixed lattice. The learned potential PET-MAD proposed the forms. Each defect is in its lowest held charge, and a group such as OH is whole unless a note says otherwise. A layer's band edges are calculated apart, in the same functional on a k-mesh, and lined up by the potential at its inner atoms. They are the bulk material's, and lack a thin layer's confinement, though a monolayer's are those of the lone sheet. A crystal's have r²SCAN's shift from spin–orbit coupling, which nothing else has, and a glass's lie in the tails of its bands. Against 10 measured activation energies of H₂'s reaction with dangling bonds and of the H's loss, with zero-point terms, HSE06 was 0.35 eV off on average (16% of their size). That missed our marks, but beat predicting no change between like cases. The others' mean misses were: HISS 0.36 eV (17%), r²SCAN 0.39 eV (18%). At the Si and Ge of a channel, its barriers counted from H₂ in the gas were on average 0.33 eV too low (21%), and its energies to free an H atom 0.48 eV too high (18%). Some of the measured barriers count from H₂ dissolved in the oxide, which could move that first error by 0.1 eV (6%) either way. Those are all in Si, SiGe, SiC or SiO₂, and no other material's, passivant's or step's energy was checked. r²SCAN's anharmonic X–H stretches were on average 2.6% from 12 measured ones, some of them on free surfaces. That failed our check, as it did no better between like cases than predicting no change. Against 10 measured levels of dangling bonds at Si and SiC under SiO₂, HSE06 was 0.58 eV off on average (28% of the gap). That failed our check, as it did no better between like cases than predicting no change. On Si its +1/0 levels were on average 0.31 eV too low (28%), and its 0/−1 levels 0.13 eV too high (12%). On SiC those of a C adatom over a second-layer C, which may not be the measured centre, were 2.01 eV too high (62%). Against 46 measured levels of main-group defects in bulk crystals, placed in the middle of such stacks' channels, HSE06 gave a value for 43, and was 0.13 eV off on average (7% of the gap). That missed our marks, but beat predicting no change between like cases. Against 24 measured levels of transition metals placed likewise, HSE06 was 0.18 eV off on average (13% of the gap). That passed our check. Against 9 measured levels in insulators, which are less surely assigned, HSE06 gave a value for 7, and was 0.54 eV off on average (8% of the insulator's calculated gap), mostly too low. That missed our marks, but beat predicting no change between like cases. Against 36 measured valence offsets at insulators, HSE06 was 0.73 eV off on average (36% of their size), mostly too low. That missed our marks, but beat predicting no change between like cases. HSE06's isotropic hyperfine couplings were a median of 22% from 9 measured ones. That missed our marks, but beat predicting no change between like cases."], "members": [{"member": "a dangling bond on N, backed by two Si, at H131, 0.2 Å into the Si₀.₇₅Ge₀.₂₅ from interface 2, strained Si₀.₇₅Ge₀.₂₅(110) under nitrided SiO₂", "note": "Bare: In HSE06's charge +1 and 0 every held start rebonded, so that the defect left the site at which it was made, or spread into the glass. A level to a charge that stayed includes that rearrangement, which needn't be undone when the carrier returns.", "HSE06": -1.17, "HISS": -1.25, "r²SCAN": -1.04}, {"member": "a dangling bond on Si, backed by three O, at H133, 6.1 Å into the amorphous SiO₂ from interface 1, strained Si₀.₇₅Ge₀.₂₅(110) under nitrided SiO₂", "note": "Bare: In r²SCAN the search found a lower electronic state for charge −1, whose energy is given without a relaxation of its own. Bare: In charge +1 the atoms ended in different forms in HSE06 and r²SCAN, so part of their difference is one of structure.", "HSE06": -1.94, "HISS": -2.02, "r²SCAN": -1.88}, {"member": "a dangling bond on Si, backed by two Si and one Ge, at H121, 0.7 Å into the Si₀.₇₅Ge₀.₂₅ from interface 1, strained Si₀.₇₅Ge₀.₂₅(110) under nitrided SiO₂", "HSE06": -1.16, "HISS": -1.23, "r²SCAN": -1.1}, {"member": "a dangling bond on Si, backed by two Si and one Ge, at H122, 1.0 Å into the Si₀.₇₅Ge₀.₂₅ from interface 2, strained Si₀.₇₅Ge₀.₂₅(110) under nitrided SiO₂", "HSE06": -1.16, "HISS": -1.23, "r²SCAN": -1.1}], "agreement": {"margin": 0.05, "all methods": {"on_each_member's_sign": {"agree": 4, "disagree": 0}, "on_each_pair's_order": {"agree": 3, "disagree": 0, "too_close_to_tell": 3}}, "HISS against HSE06": {"on_each_member's_sign": {"agree": 4, "disagree": 0}, "on_each_pair's_order": {"agree": 3, "disagree": 0, "too_close_to_tell": 3}, "mean_difference": -0.075, "mean_absolute_difference_as_percent_of_the_mean_size": 5.5, "mean_absolute_difference_in_changes_between_members_as_percent_of_their_mean_size": 1.7}, "r²SCAN against HSE06": {"on_each_member's_sign": {"agree": 4, "disagree": 0}, "on_each_pair's_order": {"agree": 3, "disagree": 0, "too_close_to_tell": 3}, "mean_difference": 0.0775, "mean_absolute_difference_as_percent_of_the_mean_size": 5.7, "mean_absolute_difference_in_changes_between_members_as_percent_of_their_mean_size": 8.9}}}]}